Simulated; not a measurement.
{"formula": "InAlSb2", "space_group": "P-4m2", "property": "point defect", "of": {"defect": "interstitial Al"}, "method": {"name": "HSE06 supercell at one k-point, with the atoms held where r²SCAN+rVV10 left them after a search in PBEsol, and corrected for its size", "program": "VASP 6.6.1, with our DFT code for the band gap and the permittivities, and pydefect 0.10.1 for the correction", "known_error": "This sort of defect wasn't checked systematically, but donors' levels deeper than 0.1 eV were 0.3 eV from measured ones on average, and anion vacancies' 0.5 eV."}, "notes": ["Charges from +3 to +1 were calculated, in a supercell of 48 atoms whose images lie 11.8 Å apart. There, at one mean-value k-point, away from Γ, VASP relaxed 17 defect structures with PBEsol, and then, with r²SCAN+rVV10, the best at each charge that the defect held. A relaxation stops, often at its first step in the second functional, once it is predicted to gain under 4 meV more in the first or 8 meV in the second, and that gain is counted. One that runs out of steps may have up to 50 meV left. The size correction (after Kumagai and Oba) uses a static permittivity of 13.5 to 13.8 by axis.", "Only its likeliest places were calculated, so a lower one may have been missed. Only the nearest neighbours are listed, so longer bonds may be left out.", "A shallow level's depth isn't the hybrid's own, since the model takes its mass and permittivity from the study in r²SCAN.", "Each charge's spin was chosen at a k-point that splits degenerate levels, and in PBEsol unless another came close there, so a higher one may be the true one.", "The remaining notes are on the crystal's structure and ground state.", "Without spin–orbit coupling, a narrow gap in r²SCAN+rVV10 of a compound of Sb, Te, Hg or Tl can be too wide as well as too narrow.", "With spin–orbit coupling a gap in r²SCAN+rVV10 is usually too narrow, so it needn't be nearer the real one than the gap without."], "structure": {"cell": {"a": 4.476, "c": 6.34}, "sites": [["In", "1a", 0, 0, 0], ["Al", "1c", 0.5, 0.5, 0.5], ["Sb", "2g", 0, 0.5, 0.2669]], "relaxed_in": "r²SCAN+rVV10", "starting_structure": "a calculated one from the Materials Project"}, "values": {"host_band_gap_eV": 1.26, "stable_charges": [1, 0], "further_charges_may_be_stable": true, "transition_levels": [{"charges": "+1/0", "above_valence_band_eV": 1.26, "below_conduction_band_eV": 0.0, "kind": "shallow donor"}]}, "ground_state": {"method": "r²SCAN+rVV10", "program": "our DFT code", "energy_above_hull_meV_per_atom": 8, "magnetic_order": "none"}, "notes_on_the_results": {"notes": ["VASP then ran HSE06 on five of the defect's structures and on the perfect cell, with the atoms held. Those are the states that were stable in r²SCAN or might become so, and the hybrid hasn't tested any other charge. The valence-band top is the perfect cell's highest level, moved by r²SCAN's step from its k-point to the true top, and the gap of 1.3 eV is HSE06's by our DFT code. These values leave out spin–orbit coupling, which narrows the ground state's gap by 0.22 eV.", "As the Fermi level rises through the gap, the defect's charge goes from +1 to 0. (+1/0) is shallow: no supercell had that charge, and a hydrogen-like model with a calculated band mass of 0.096 free-electron masses binds it by under 0.01 eV. No negative state was found to be stable in the gap.", "Counting from the valence-band top, the study from r²SCAN+rVV10's energies, in the same gap, has (+1/0) shallow, under 0.01 eV from the conduction-band bottom by a hydrogen-like model.", "At a charge of +1, it has 4 Sb at 2.65 to 2.76 Å and 1 In at 2.89 Å, and one In atom has moved 2.7 Å away from it.", "No run was made at a charge of 0, so a deeper state there isn't ruled out. No run was made at a negative charge, since the search stops where PBEsol shows no level of the defect's own for more electrons, so such a state isn't ruled out. At charges of +3 and +1, seven of the structures began with this Al exchanged with a nearby In, or in a further void, between cations. Low-lying results were relaxed at neighbouring charges too. The promising ones were relaxed with r²SCAN+rVV10 too, and were to count only where they lay over 0.05 eV below the best other structure. In VASP's runs with r²SCAN+rVV10, those led to a lower structure than the rest of the search did, by 0.48 eV at +1. At +2 and +1 the hybrid was run both on the best of those structures and on the best other one, and took the lower by its own energies. At +1 this Al has taken the place of one In, and lies 0.15 Å from that site. So the defect is there really Al on In's site, with an interstitial In 2.89 Å away. At +1 that In has 3 Al at 2.89 Å, 1 In at 2.98 Å and 6 Sb at 3.14 to 3.20 Å. No barrier between the forms was calculated, so a higher one may persist, with other levels. With a shallow or a trapped carrier, the defect keeps the form that it has at the charge which binds that carrier. The distortions that might trap a carrier at +1 were sought only on the Al and the atoms nearest it, which needn't include the displaced In. Once this Al has the site of one In, and that atom lies about 4.9 Å away or more, the two are taken as separate defects, and aren't counted here. Those may together cost less.", "The remaining notes are on the crystal's structure and ground state.", "The crystal lies 8 meV per atom above another structure of this formula, one from Alexandria in space group I-42d."]}, "run_times": {"this_property": ["Our DFT code, r²SCAN single point, 2 runs (4 atoms): 3 s (294 k-points) and 6 s (72 k-points) on 4 vCPUs.", "Our DFT code, r²SCAN single point with band energies, 3 runs (4 atoms): from 4 s (245 k-points, bands at 4 k-points) to 13 s (72 k-points, bands at 66 k-points) on 4 vCPUs (Intel Xeon), summing to 27 s.", "Our DFT code, HSE06 single point with band energies (4 atoms, 108 k-points, bands at 2 k-points): 17 s on 16 vCPUs (AMD EPYC).", "Our DFT code, r²SCAN DFPT Γ-point phonons, permittivity and Born charges with their ground state (4 atoms, 245 k-points, further k-points of its own for the field's response): 78 s on 4 vCPUs (Intel Xeon Platinum 8488C).", "pydefect, finite-size charge corrections, 27 runs: 2 to 4 s each on 4 vCPUs, summing to 68 s.", "Its runs, timed or not, include those on the perfect crystal, and the semilocal search for the defect's structures."]}}